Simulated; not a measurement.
{"step": "CpH* → (Cp)* + H*", "abbreviations": {"CpH": "cyclopentadiene, C5H6", "Cp": "cyclopentadienyl, C5H5"}, "face": "Rh(111)", "about": "Part of a network of reactions for the thermal atomic layer deposition of Rh on itself. The slab was cut from the crystal at rev-vdW-DF2's lattice (a = 3.811 Å), and is 6.6 Å thick, with its lowest 50% of atoms held. In rev-vdW-DF2's tests of this slab with Cl, CO and an adatom, a finer k-mesh than the energies' moved an energy of adsorption by up to 0.01 eV (0.6%), a wider cell (where the site was the same) by 0.04 eV (2.1%), and more held layers by 0.06 eV (3.0%), where the percentages are of those energies' mean size. The clean slab has no moment in rev-vdW-DF2, but r²SCAN+rVV10 has a magnetic state that is 3 meV an atom lower, which isn't used.", "method": "Plane-wave PAW DFT in our DFT code. rev-vdW-DF2 made the structures and vibrations, from starts that learned potentials proposed, and r²SCAN+rVV10, optB88-vdW and RPBE are single points on those structures. optB88-vdW is close kin to rev-vdW-DF2, so their agreement shows little, and RPBE has no dispersion, so it binds large fragments too weakly. A star marks what is adsorbed. Each fragment is alone in its cell on a clean face, where a film that grows is crowded and rough. Energies are electronic, with no zero-point energy unless they say so. The slab is Rh64, with its lowest 32 atoms held, in a cell of 1.01 nm² by 22.5 Å, with a dipole correction. Its k-mesh is 2×2 shifted for structures and 3×3 shifted for energies, which are extrapolated from a Gaussian smearing of 0.2 eV. Each energy had a search for lower electronic states. rev-vdW-DF2's also tested for a magnet, and the other methods have spin only where it found one. Wavenumbers are with the slab held still, so by the reduced mass the stretch of a bond to one of its atoms is too low, by up to about half where that atom is much the lighter. Reactants and products are each at their lowest found, and apart, from runs that aren't among those timed here. Free molecules and solids were relaxed in rev-vdW-DF2 too, in cells and meshes of their own, and each method has one cutoff for them and the slab. Atoms count as bonded within 1.22 times the sum of their covalent radii plus 0.1 Å, and hollows of different stacking aren't told apart.", "search": "The learned potential PET-MAD began 18 scans and 40 guesses with the bonds half made, and refined the lowest, which it also tried at 24 other places. Another learned potential climbed from 32 copies of the lowest tops. DFT tried 2 of the lowest paths, and a lower one may exist. Moves between sites and conformers are taken to be faster than the step. One calculator jumped between all these structures, which is the likely cause of any warning on its trajectory's energy.", "known_errors": ["Against 15 barriers of small molecules on Ru, Rh, Ir and NiAl, derived from measurements (three are those of functionals that match molecular beams, one of them RPBE), the mean absolute error was 0.41 eV (46% of the mean size) in rev-vdW-DF2, 0.50 (55%) in r²SCAN+rVV10, 0.35 (39%) in optB88-vdW and 0.16 (18%) in RPBE. On average rev-vdW-DF2 put the 7 from the gas 0.56 eV (77%) too low, the 5 splittings on the surface 0.29 eV (31%) too low and the 3 recombinations 0.28 eV (22%) too high. In rev-vdW-DF2, 29 differences between them of over 0.2 eV (0.87 on average) were 58% off, and 86% had the right sign. So rev-vdW-DF2 missed our pass mark (0.2 eV and 25%, with differences under 50% off and 85% right in sign). RPBE met it. Trends between faces are barely tested. No measured case had a halogen, a precursor or a large ligand, or was on Mo or a silicide.", "A random 162 steps were searched again on PET-MAD alone, about three times as hard and from another seed. In rev-vdW-DF2 its top was over 0.1 eV lower (about 14% of a typical barrier) in 24, and that much higher in 11. Only 10 of the lower ones were converged saddles that lead to the products, and those were at most 0.5 eV lower.", "As a test of the program alone, VASP made r²SCAN+rVV10 single points on the same structures for 1099 steps of smaller fragments without spin. Its barriers differed from our DFT code's by a mean 0.004 eV (0.6% of their mean size), and by at most 0.03."], "outcome": "The top is a saddle that was converged on DFT's forces, with a negative curvature along its mode. DFT relaxations from its two sides gave the structures before and after it. Those could stop at 0.05 eV/Å, so either may be a shelf and no true minimum.", "top_above_the_reactants_eV": {"rev-vdW-DF2": 0.27, "r²SCAN+rVV10": 0.23, "optB88-vdW": 0.38, "RPBE": 0.36, "range": "0.15 eV, 48% of their mean size (0.15 eV without RPBE)"}, "top_above_the_free_molecule_eV": {"rev-vdW-DF2": -2.02, "r²SCAN+rVV10": -2.43, "optB88-vdW": -1.81, "RPBE": -0.44, "range": "1.99 eV, 119% of their mean size (0.62 eV without RPBE)", "signs": "agree"}, "reaction_energy_eV": {"rev-vdW-DF2": -0.63, "r²SCAN+rVV10": -0.73, "optB88-vdW": -0.55, "RPBE": -0.53, "range": "0.20 eV, 33% of their mean size (0.18 eV without RPBE)", "signs": "agree"}, "rates": {"about": "By transition-state theory, at kT/h over the highest in free energy of the top and the two sides, with no tunnelling, diffusion or count of equivalent paths. Where two fragments meet, a constant is per site, and is to be multiplied by both coverages. The adsorbate's atoms vibrate harmonically on a rigid slab, with imaginary modes and those under 50 cm⁻¹ raised to that, which understates the entropy of what is loosely bound.", "°C": [200, 300, 400], "forward": {"rev-vdW-DF2_zero_point_change_to_the_top_eV": -0.12, "rev-vdW-DF2_prefactor_over_the_top_at_300_°C_per_s": "8.8e+12", "log10_rate_constant_per_s": {"rev-vdW-DF2": [11.3, 11.6, 11.9], "r²SCAN+rVV10": [11.7, 12.0, 12.2], "optB88-vdW": [10.1, 10.7, 11.1], "RPBE": [10.3, 10.9, 11.2], "range": [1.6, 1.3, 1.1], "range_without_RPBE": [1.6, 1.3, 1.1]}}, "backward": {"rev-vdW-DF2_zero_point_change_to_the_top_eV": -0.01, "rev-vdW-DF2_prefactor_over_the_top_at_300_°C_per_s": "1.1e+13", "log10_rate_constant_per_s": {"rev-vdW-DF2": [3.4, 5.1, 6.3], "r²SCAN+rVV10": [2.8, 4.6, 5.9], "optB88-vdW": [3.2, 4.9, 6.2], "RPBE": [3.6, 5.3, 6.5], "range": [0.8, 0.7, 0.6], "range_without_RPBE": [0.6, 0.5, 0.4]}}, "from_the_gas": {"about": "Of an ideal gas that is trapped at every collision, and then either leaves or takes this step, on 15 sites a nm².", "collisions_per_site_and_s_at_10_Pa": [9900.0, 9000.0, 8300.0], "log10_chance_per_collision": {"rev-vdW-DF2": [0.0, 0.0, 0.0], "r²SCAN+rVV10": [0.0, 0.0, 0.0], "optB88-vdW": [0.0, 0.0, 0.0], "RPBE": [-0.1, -0.6, -1.0], "range": [0.1, 0.6, 1.0], "range_without_RPBE": [0.0, 0.0, 0.0]}}}, "in_rev-vdW-DF2": {"apart": {"CpH*": "C to 1 Rh (×4)", "(Cp)*": "C to 1 Rh (×5)", "H*": "H to 3 Rh"}, "along_the_path": {"before": {"eV_against_the_top_on_the_structures_mesh": -0.22, "parting_C7–H8_Å": 1.14, "bonded": "C to 1 Rh (×4); H to 1 Rh"}, "top": {"eV_against_the_top_on_the_structures_mesh": 0.0, "parting_C7–H8_Å": 1.48, "bonded": "C to 1 Rh (×5); H to 1 Rh"}, "after": {"eV_against_the_top_on_the_structures_mesh": -0.83, "parting_C7–H8_Å": 2.61, "bonded": "C to 1 Rh (×5); H to 3 Rh"}}, "at_the_top": {"bonds_to_the_slab_Å": {"C1–Rh(s)": [2.18], "C3–Rh(s)": [2.18], "C5–Rh(s)": [2.16], "C7–Rh(s)": [2.22], "H8–Rh(s)": [1.62], "C10–Rh(s)": [2.15]}, "own_bonds_Å": {"C1–C3": 1.48, "C3–C5": 1.44, "C5–C7": 1.5, "C1–C10": 1.44, "C7–C10": 1.5}, "bader_charge_e": -0.07, "bader_charges_e": {"C1": -0.09, "C3": -0.09, "C5": -0.08, "C7": -0.08, "C10": -0.08}, "work_function_eV": {"clean": 5.43, "with_it": 4.37}, "d_band_centre_of_the_bonded_atoms_when_clean_eV": -1.77, "largest_move_of_a_slab_atom_Å": 0.17, "wavenumbers_cm-1": "851i 107 123 128 327 330 387 432 567 643 736 740 784 791 856 895 903 943 961 1030 1036 1095 1202 1225 1288 1316 1346 1943 2917 3070 3074 3081 3089", "structure_Å": "C1 0.00 0.00 2.18; H2 -0.57 -0.85 2.56; C3 1.48 0.02 2.17; H4 2.07 -0.81 2.56; C5 1.92 1.39 2.15; H6 2.87 1.72 2.56; C7 0.71 2.28 2.22; H8 0.66 3.61 1.57; H9 0.71 2.93 3.12; C10 -0.48 1.36 2.16; H11 -1.44 1.66 2.58; Rh(s) -0.65 0.56 0.17; Rh(s) 2.11 0.56 0.16; Rh(s) 0.73 2.93 0.10"}}, "notes": ["No barrier was sought between the gas and its adsorbed state."], "run_times": ["a search for a fragment's poses with the learned potential PET-MAD (75 atoms): 363 s on 16 vCPUs (AMD EPYC).", "a search for a step's saddles with the learned potential PET-MAD (75 atoms): 1,087 s on 16 vCPUs (AMD EPYC).", "rev-vdW-DF2 search for a saddle and its ends in our DFT code, with the learned potential PET-MAD choosing the steps (75 atoms): 667 s on 16 vCPUs (AMD EPYC).", "rev-vdW-DF2 relaxation of a slab in our DFT code (64 atoms): 27 s on 16 vCPUs (AMD EPYC).", "rev-vdW-DF2 single point on a slab in our DFT code, with a search for lower electronic states, 3 runs (64 to 75 atoms): 21 to 377 s each on 16 vCPUs (AMD EPYC).", "r²SCAN+rVV10 single point on a slab in our DFT code, with a search for lower electronic states, 2 runs (64 to 75 atoms): 103 to 170 s each on 16 vCPUs (AMD EPYC).", "optB88-vdW single point on a slab in our DFT code, with a search for lower electronic states, 2 runs (64 to 75 atoms): 43 to 60 s each on 16 vCPUs (AMD EPYC).", "RPBE single point on a slab in our DFT code, with a search for lower electronic states, 2 runs (64 to 75 atoms): 26 to 53 s each on 16 vCPUs (AMD EPYC).", "searches for saddles and their ends with a learned potential, and not DFT (75 atoms): 25 s on one shared H100.", "rev-vdW-DF2 force constants of an adsorbate by finite differences in our DFT code, 2 runs (75 atoms): 396 to 608 s each on 16 vCPUs (AMD EPYC)."]}